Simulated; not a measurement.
{"formula": "Rb4(O2)3", "space_group": "P1", "property": "Raman spectrum", "method": {"name": "harmonic modes at Γ, from force constants by displacements in r²SCAN", "program": "The DFT code, with our own scripts for the modes and their symmetries", "known_error": "In our tests on 8 metals, half of 23 measured Raman lines were met within 2.1%, but three were 13 to 15% off."}, "notes": ["Only a few kinds of bond are examined in naming a mode's motion, so it may also stretch others.", "The lines' areas aren't calculated.", "Scattering by magnons is left out.", "The k-points can move a metal's low modes far: in our tests a denser mesh raised one by half in one metal, and made a large imaginary one real in another.", "The remaining notes are on the crystal's structure and ground state.", "r²SCAN can give a metal moments that are too large, or that the real one lacks, and can choose the wrong order."], "caution": "Some of these results are doubtful; see the notes after them.", "structure": {"cell": {"a": 7.86, "b": 7.918, "c": 7.929, "alpha": 108.76, "beta": 107.68, "gamma": 109.5}, "sites": [["Rb", "1a", 0, 0, 0], ["Rb", "1a", 0.0148, 0.5128, 0.009], ["Rb", "1a", 0.1264, 0.4082, 0.5231], ["Rb", "1a", 0.4009, 0.2871, 0.8976], ["Rb", "1a", 0.5059, 0.8895, 0.6077], ["Rb", "1a", 0.5258, 0.9097, 0.1191], ["Rb", "1a", 0.6036, 0.3811, 0.4903], ["Rb", "1a", 0.9006, 0.7829, 0.3974], ["O", "1a", 0.0117, 0.6827, 0.7215], ["O", "1a", 0.1992, 0.8291, 0.7649], ["O", "1a", 0.2536, 0.9517, 0.3081], ["O", "1a", 0.2696, 0.0887, 0.481], ["O", "1a", 0.2954, 0.424, 0.2389], ["O", "1a", 0.4493, 0.5872, 0.2526], ["O", "1a", 0.5613, 0.6378, 0.8079], ["O", "1a", 0.7005, 0.6615, 0.9816], ["O", "1a", 0.7255, 0.1863, 0.003], ["O", "1a", 0.7743, 0.3269, 0.1916], ["O", "1a", 0.8079, 0.1296, 0.5393], ["O", "1a", 0.957, 0.1488, 0.7009]], "relaxed_in": "r²SCAN", "starting_structure": "a measured one from the Crystallography Open Database"}, "values": {"lines_allowed_by_symmetry": 57, "strongest_line_cm-1": null, "strongest_line_percent_of_area": null, "strongest_line_efficiency_1e-9_per_cm_per_sr": null, "total_efficiency_1e-9_per_cm_per_sr": null, "lines": [{"frequency_cm-1": 16, "symmetry": "A", "kinetic_energy_and_motion": "O 74%, Rb 26%"}, {"frequency_cm-1": 44, "symmetry": "A", "kinetic_energy_and_motion": "Rb 65%, O 35%"}, {"frequency_cm-1": 47, "symmetry": "A", "kinetic_energy_and_motion": "Rb 81%, O 19%"}, {"frequency_cm-1": 48, "symmetry": "A", "kinetic_energy_and_motion": "Rb 74%, O 26%"}, {"frequency_cm-1": 50, "symmetry": "A", "kinetic_energy_and_motion": "Rb 69%, O 31%"}, {"frequency_cm-1": 55, "symmetry": "A", "kinetic_energy_and_motion": "Rb 73%, O 27%"}, {"frequency_cm-1": 56, "symmetry": "A", "kinetic_energy_and_motion": "Rb 84%, O 16%"}, {"frequency_cm-1": 59, "symmetry": "A", "kinetic_energy_and_motion": "Rb 83%, O 17%"}, {"frequency_cm-1": 65, "symmetry": "A", "kinetic_energy_and_motion": "Rb 85%"}, {"frequency_cm-1": 69, "symmetry": "A", "kinetic_energy_and_motion": "Rb 72%, O 28%"}, {"frequency_cm-1": 69, "symmetry": "A", "kinetic_energy_and_motion": "Rb 82%, O 18%"}, {"frequency_cm-1": 73, "symmetry": "A", "kinetic_energy_and_motion": "Rb 88%"}, {"frequency_cm-1": 76, "symmetry": "A", "kinetic_energy_and_motion": "Rb 85%, O 15%"}, {"frequency_cm-1": 77, "symmetry": "A", "kinetic_energy_and_motion": "Rb 90%"}, {"frequency_cm-1": 77, "symmetry": "A", "kinetic_energy_and_motion": "Rb 84%, O 16%"}, {"frequency_cm-1": 78, "symmetry": "A", "kinetic_energy_and_motion": "Rb 84%, O 16%"}, {"frequency_cm-1": 79, "symmetry": "A", "kinetic_energy_and_motion": "Rb 87%"}, {"frequency_cm-1": 82, "symmetry": "A", "kinetic_energy_and_motion": "Rb 92%"}, {"frequency_cm-1": 82, "symmetry": "A", "kinetic_energy_and_motion": "Rb 83%, O 17%"}, {"frequency_cm-1": 85, "symmetry": "A", "kinetic_energy_and_motion": "Rb 92%"}, {"frequency_cm-1": 86, "symmetry": "A", "kinetic_energy_and_motion": "Rb 65%, O 35%"}, {"frequency_cm-1": 88, "symmetry": "A", "kinetic_energy_and_motion": "Rb 77%, O 23%"}, {"frequency_cm-1": 94, "symmetry": "A", "kinetic_energy_and_motion": "Rb 55%, O 45%"}, {"frequency_cm-1": 97, "symmetry": "A", "kinetic_energy_and_motion": "O 65%, Rb 35%"}, {"frequency_cm-1": 101, "symmetry": "A", "kinetic_energy_and_motion": "O 65%, Rb 35%"}, {"frequency_cm-1": 105, "symmetry": "A", "kinetic_energy_and_motion": "O 79%, Rb 21%"}, {"frequency_cm-1": 109, "symmetry": "A", "kinetic_energy_and_motion": "O 52%, Rb 48%"}, {"frequency_cm-1": 111, "symmetry": "A", "kinetic_energy_and_motion": "O 52%, Rb 48%"}, {"frequency_cm-1": 120, "symmetry": "A", "kinetic_energy_and_motion": "O 74%, Rb 26%"}, {"frequency_cm-1": 122, "symmetry": "A", "kinetic_energy_and_motion": "O 83%, Rb 17%"}, {"frequency_cm-1": 124, "symmetry": "A", "kinetic_energy_and_motion": "O 83%, Rb 17%; shifts O₂ groups"}, {"frequency_cm-1": 128, "symmetry": "A", "kinetic_energy_and_motion": "O 87%; shifts O₂ groups"}, {"frequency_cm-1": 135, "symmetry": "A", "kinetic_energy_and_motion": "O 81%, Rb 19%; shifts O₂ groups"}, {"frequency_cm-1": 142, "symmetry": "A", "kinetic_energy_and_motion": "O 90%; shifts O₂ groups"}, {"frequency_cm-1": 144, "symmetry": "A", "kinetic_energy_and_motion": "O 93%; shifts O₂ groups"}, {"frequency_cm-1": 146, "symmetry": "A", "kinetic_energy_and_motion": "O 89%; shifts O₂ groups"}, {"frequency_cm-1": 162, "symmetry": "A", "kinetic_energy_and_motion": "O 90%; shifts O₂ groups"}, {"frequency_cm-1": 164, "symmetry": "A", "kinetic_energy_and_motion": "O 91%; shifts O₂ groups"}, {"frequency_cm-1": 173, "symmetry": "A", "kinetic_energy_and_motion": "O 95%; shifts O₂ groups"}, {"frequency_cm-1": 181, "symmetry": "A", "kinetic_energy_and_motion": "O 96%; shifts O₂ groups"}, {"frequency_cm-1": 188, "symmetry": "A", "kinetic_energy_and_motion": "O 98%"}, {"frequency_cm-1": 197, "symmetry": "A", "kinetic_energy_and_motion": "O 95%"}, {"frequency_cm-1": 199, "symmetry": "A", "kinetic_energy_and_motion": "O 96%"}, {"frequency_cm-1": 208, "symmetry": "A", "kinetic_energy_and_motion": "O 95%"}, {"frequency_cm-1": 214, "symmetry": "A", "kinetic_energy_and_motion": "O 94%"}, {"frequency_cm-1": 229, "symmetry": "A", "kinetic_energy_and_motion": "O 94%"}, {"frequency_cm-1": 232, "symmetry": "A", "kinetic_energy_and_motion": "O 94%"}, {"frequency_cm-1": 235, "symmetry": "A", "kinetic_energy_and_motion": "O 94%"}, {"frequency_cm-1": 239, "symmetry": "A", "kinetic_energy_and_motion": "O 94%"}, {"frequency_cm-1": 241, "symmetry": "A", "kinetic_energy_and_motion": "O 94%"}, {"frequency_cm-1": 247, "symmetry": "A", "kinetic_energy_and_motion": "O 95%; turns O₂ groups"}, {"frequency_cm-1": 786, "symmetry": "A", "kinetic_energy_and_motion": "O 100%; stretches O–O"}, {"frequency_cm-1": 812, "symmetry": "A", "kinetic_energy_and_motion": "O 100%; stretches O–O"}, {"frequency_cm-1": 838, "symmetry": "A", "kinetic_energy_and_motion": "O 100%; stretches O–O"}, {"frequency_cm-1": 849, "symmetry": "A", "kinetic_energy_and_motion": "O 100%; stretches O–O"}, {"frequency_cm-1": 874, "symmetry": "A", "kinetic_energy_and_motion": "O 100%; stretches O–O"}, {"frequency_cm-1": 1085, "symmetry": "A", "kinetic_energy_and_motion": "O 100%; stretches O–O"}], "optical_modes_by_where_symmetry_allows_them": {"Raman and infrared": "57A"}}, "ground_state": {"method": "r²SCAN", "program": "dft", "energy_above_hull_meV_per_atom": 0, "magnetic_order": "ferromagnetic", "kind_of_order_is_decided_in_this_method": false}, "notes_on_the_results": {"notes": ["In frozen waves, with the same functional and other k-points, the mode nearest to the one at 16 cm⁻¹ lies at 27, so that frequency is doubtful.", "In r²SCAN the crystal has no gap, so any laser would be in resonance.", "The lowest frequency is too near zero to tell whether the crystal would distort, since for such a vibration a real one under 20 cm⁻¹ can't be told from an imaginary one.", "A separate calculation of its harmonic spectrum, by frozen waves, found no imaginary mode at its own wavevectors.", "The remaining notes are on the crystal's structure and ground state.", "The crystal's relaxation began in space group I-43d with 20 atoms in the primitive cell, and didn't keep that symmetry.", "The magnetic order is undecided, since the lowest states are too close to rank with confidence.", "The crystal's O₂ or O₃ groups have unpaired electrons, which r²SCAN spreads into a band. The superoxides of K, Rb and Cs are really insulators (Kováčik et al., 2012, arXiv:1206.1423), and this crystal may well be one too."]}, "run_times": {"this_property": ["r²SCAN finite-difference Γ-point phonons with their ground state (20 atoms, 294 k-points, spin-polarised): 7.9 h on 32 vCPUs (Intel Xeon)."]}}